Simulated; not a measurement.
{"property": "how strain changes a hop's barrier", "host": "wurtzite ZnO", "formula": "ZnO", "defect": "an interstitial Br", "symbol": "Br_i", "method": "Plane-wave PAW DFT, in a supercell of 140 sites with one k-point away from Γ, Gaussian smearing of 0.01 eV and no symmetry, at 0 K and without vibrations, dispersion or spin–orbit coupling. The starts are the lowest form and the highest saddle of the lowest path for long-range travel that a search with elastic bands had found in r²SCAN, without strain and with an older build. r²SCAN relaxed the atoms to 0.005 eV/Å without strain, and to 0.01 at each strain of the series. The saddle, to twice those forces, came from a minimum-mode search that tested its curvature and order once but not its ends, and was mostly followed by relaxations across that mode and our own Newton steps along it. HSE06 and PBEsol each moved the atoms again, without strain. Each method has its own lattice and elastic constants, and its cutoff's middle is 570 eV in r²SCAN, 510 eV in HSE06 and 510 eV in PBEsol. Each relaxed cell was searched for lower electronic states. A strained one starts from the unstrained structure and magnetic order, so another form may come lower under strain. Dipoles come from the stress less the perfect supercell's, averaged over the defect's own symmetry. Charged formation energies have Kumagai and Oba's correction, with r²SCAN's static permittivity and its slope in the strain. Their dipoles take the band edge's own slope, in place of the program's estimated offset. A barrier is a plain difference of energies.", "known_error": "This kind missed its check against measurements. The main methods missed five measured migration volumes, all small, by 93% of their mean size on average. Only one was in a host with a gap, germanium, where r²SCAN has the right sign but over twice the size. No saddle's anisotropy was checked. A migration volume can depend on the supercell's size, mostly in oxides and Ge. In r²SCAN a larger supercell changed 13 of 77 migration volumes by over 10% and 0.5 Å³, with a median of 19% among those. Ten of them were among the 32 in oxides, and two among the five in Ge.", "definitions": "Strain and stress are positive in tension. The conventional cell's a lies along x and its b in the plane of x and y, and tensors are listed as xx, yy, zz, yz, xz and xy. The elastic dipole is minus the formation energy's slope in the strain, with the atoms' chemical potentials fixed. The relaxation volume is that energy's slope in the pressure, where 1 Å³ is 6.24 meV/GPa. It's the crystal's change of volume at a fixed number of sites. An atom's listed neighbours are only its nearest, and may leave out bonds that are over about a tenth longer. A charged defect's values depend on where its electrons go, and have the Fermi level tied to the valence band's top unless they name the conduction band. Where a strain splits either edge, dipoles and slopes take its mean. The barrier is the saddle's energy over the lowest form's, which needn't lie beside it, and leaves out the defect's formation. The migration dipole is the saddle's less the mean over the lowest form's orientations, and a positive migration volume means that pressure raises the barrier. Under biaxial strain the crystal is a film on the named plane with a free face, and under uniaxial stress a bar along the named direction with free sides, both by linear elasticity. Slopes are for the printed orientation under each equivalent plane or direction. The series takes at each sign the one that lowers the energy most, as if the defect could turn, and does so for the form and the saddle separately, so it gives the easiest copy of this hop, which needn't be enough for long-range travel. The barrier's slopes hold only while a strain splits the lowest form's orientations by less than kT.", "notes": ["In its lowest form the added Br has taken a site of O, and the lattice nearby has made room for the O that it ousted.", "The search for this path had a higher r²SCAN barrier in a larger supercell, so the barrier here, and any rate from it, probably depends on the cell's size.", "Another saddle on the path lay within 0.15 eV of this one, and could become the highest under strain.", "Another form lay within 0.15 eV of the lowest, and could fall below it under strain.", "This charge needn't be the stable one at a given Fermi level.", "At a biaxial strain of -2% in r²SCAN, the saddle may have changed its form, as an atom moved 0.32 Å."], "host_crystal": {"space_group": "P6_3mc", "a_b_c_Å": {"r²SCAN": [3.236, 3.236, 5.211], "HSE06": [3.249, 3.249, 5.221], "PBEsol": [3.23, 3.23, 5.213]}, "volume_per_atom_Å3": {"r²SCAN": 11.81, "HSE06": 11.94, "PBEsol": 11.77}, "bulk_modulus_GPa": {"r²SCAN": 150, "HSE06": 145, "PBEsol": 145}, "elastic_constants_in_r²SCAN_GPa": {"C11": 210, "C12": 130, "C13": 113, "C33": 222, "C44": 38, "C66": 40}, "band_gap_eV": {"r²SCAN": 1.26, "HSE06": 2.52, "PBEsol": 0.72}, "gap_under_pressure_meV_per_GPa": {"r²SCAN": 10.3, "HSE06": 16.1, "PBEsol": 9.9}}, "lowest_form": {"charge": -1, "net_spin_μB": 0, "structure_in_r²SCAN": {"point_group_within_0.1_Å": "1", "in_words": "One Br has 4 Zn at 2.46 to 2.49 Å, and lies on a site of O, which in the perfect crystal has 4 neighbours at a mean 1.97 Å. One O lies between the sites, with 5 Zn at 1.88 to 2.25 Å. One O lies between the sites, with 4 Zn at 1.86 to 2.08 Å. A site of O, which in the perfect crystal has 4 neighbours at a mean 1.97 Å, is empty, with 1 Zn at 1.82 Å, 1 Zn at 1.97 Å and 2 Zn at 2.17 to 2.24 Å from its middle. The host's other largest moves are Zn by 0.57 Å, Zn by 0.57 Å, Zn by 0.45 Å and Zn by 0.43 Å.", "nearest_atoms_Å": ["O 0.76 1.17 -0.92", "O 0.89 -0.56 0.97", "Br -2.41 -0.30 -0.06", "Zn -0.38 0.90 0.72", "Zn 0.75 -2.41 0.82", "Zn 0.77 -0.23 -2.16", "Zn 2.34 0.69 0.61", "Zn 0.82 -0.39 3.04", "Zn -0.71 2.36 -1.82", "Zn 2.26 2.35 -1.82", "Zn -2.43 -2.60 0.81", "Zn -4.44 0.84 0.76", "Zn -2.49 -0.31 -2.55"]}, "Bader_charges_and_volumes_in_r²SCAN": "Br -0.57 e and 25.5 Å³; O -1.28 e and 10.6 Å³; O -1.29 e and 12.5 Å³; the perfect host's O -1.29 e and 13.1 Å³; the perfect host's Zn +1.29 e and 10.5 Å³", "elastic_dipole_eV": {"r²SCAN": [21.1, 22.7, 22.1, 1.5, 0.9, 0.8], "HSE06": [21.8, 23.3, 23.1, 1.4, 0.8, 0.7], "PBEsol": [20.2, 21.6, 21.3, 1.3, 0.7, 0.7]}, "relaxation_volume_Å3": {"r²SCAN": 23.5, "HSE06": 25.1, "PBEsol": 23.1}, "relaxation_volume_with_the_Fermi_level_at_the_conduction_band_Å3": {"r²SCAN": 21.8, "HSE06": 22.5, "PBEsol": 21.6}}, "saddle": {"charge": -1, "net_spin_μB": 0, "structure_in_r²SCAN": {"point_group_within_0.1_Å": "1", "in_words": "One Br has 4 Zn at 2.33 to 2.56 Å and 1 O at 2.63 Å, and lies 0.55 Å from a site of O, which in the perfect crystal has 4 neighbours at a mean 1.97 Å. One O lies between the sites, with 3 Zn at 1.84 to 1.91 Å. One O lies between the sites, with 4 Zn at 1.92 to 2.20 Å. A site of O, which in the perfect crystal has 4 neighbours at a mean 1.97 Å, is empty, with 1 Zn at 1.67 Å, 1 Zn at 1.85 Å, 1 Zn at 2.08 Å and 1 Zn at 2.39 Å from its middle. A site of Zn, which in the perfect crystal has 4 neighbours at a mean 1.97 Å, is empty, with 1 Br at 1.44 Å and 3 O at 2.12 to 2.17 Å from its middle. In all, the count of empty sites is 2, and that of guests and atoms off their own sites 4. The host's other largest moves are O by 0.53 Å, Zn by 0.43 Å, Zn by 0.40 Å and Zn by 0.34 Å.", "nearest_atoms_Å": ["Br -0.48 -1.09 -0.12", "O 1.71 0.29 -0.55", "O 1.13 2.75 -0.38", "Zn -2.34 -2.19 0.75", "Zn 0.20 1.32 0.42", "Zn 1.56 4.27 0.56", "Zn 1.63 1.92 -2.02", "Zn 3.28 0.88 0.38", "O -1.77 -3.82 -0.15", "O -1.76 -1.83 2.58", "O -3.47 -0.86 -0.16", "Zn 1.92 -1.64 0.42", "O 3.69 -1.07 -0.12", "Zn 0.03 -0.79 -2.49", "Zn 5.17 -1.96 0.56"]}, "Bader_charges_and_volumes_in_r²SCAN": "Br -0.56 e and 22.9 Å³; O -1.29 e and 12.8 Å³; O -1.29 e and 11.0 Å³", "elastic_dipole_eV": {"r²SCAN": [20.0, 17.6, 13.1, 0.4, -0.3, 1.9], "HSE06": [21.2, 18.7, 14.0, 0.4, -0.2, 1.7], "PBEsol": [18.7, 16.5, 12.1, 0.4, -0.4, 1.7]}, "relaxation_volume_Å3": {"r²SCAN": 18.0, "HSE06": 19.7, "PBEsol": 17.4}, "relaxation_volume_with_the_Fermi_level_at_the_conduction_band_Å3": {"r²SCAN": 16.3, "HSE06": 17.2, "PBEsol": 15.8}}, "hop": {"largest_moves_between_its_ends": "O by (0.0, 2.2, 1.2) Å, O by (-1.6, 0.7, -1.1) Å and O by (-0.2, 0.0, -0.9) Å", "barrier_eV": {"r²SCAN": 0.81, "HSE06": 0.84, "PBEsol": 0.71}, "migration_dipole_eV": {"r²SCAN": [-1.9, -4.3, -9.0, 0.4, -0.3, 1.9], "HSE06": [-1.3, -3.8, -9.0, 0.4, -0.2, 1.7], "PBEsol": [-2.2, -4.3, -9.2, 0.4, -0.4, 1.7]}, "migration_volume_Å3": {"r²SCAN": -5.5, "HSE06": -5.4, "PBEsol": -5.8}, "slopes_of_the_barrier": {"meV_per_%_of_biaxial_strain": {"(0 0 1)": {"r²SCAN": -30, "HSE06": -35, "PBEsol": -27}}, "meV_per_%_of_strain_under_uniaxial_stress": {"[1 0 0]": {"r²SCAN": -25, "HSE06": -28, "PBEsol": -23}, "[1 1 0]": {"r²SCAN": -23, "HSE06": -22, "PBEsol": -21}, "[0 1 0]": {"r²SCAN": 25, "HSE06": 21, "PBEsol": 23}}}, "classical_rates_with_an_assumed_prefactor_of_1e13_per_s": {"at_400_°C": {"log10_of_hops_per_s": {"r²SCAN": 6.9, "HSE06": 6.7, "PBEsol": 7.7}, "factor_at_1_GPa_of_pressure": {"r²SCAN": 1.8, "HSE06": 1.8, "PBEsol": 1.9}, "range_of_the_methods_in_decades": 1.0}}}, "agreement_of_the_methods": "Each of the defect's volumes and slopes has 3 methods. Of the 9 that aren't close to zero, they agree on every sign, and their range is a median 9% of the largest size.", "series_in_r²SCAN": {"hydrostatic_pressure": {"volume_change_%": [-1.5, 0.0, 1.5], "pressure_GPa": [2.33, 0.0, -2.17], "lowest_form": {"mean_distance_from_Br_to_its_4_nearest_Zn_Å": [2.465, 2.477, 2.49]}, "saddle": {"mean_distance_from_Br_to_its_4_nearest_Zn_Å": [2.455, 2.462, 2.471]}, "barrier_eV": [0.731, 0.811, 0.886]}, "biaxial_strain_on_(0 0 1)": {"strain_%": [-2.0, -1.0, 0.0, 1.0, 2.0], "stress_GPa": [-4.6, -2.27, 0.0, 2.19, 4.27], "volume_change_per_unit_strain": 0.98, "lowest_form": {"mean_distance_from_Br_to_its_4_nearest_Zn_Å": [2.459, 2.468, 2.477, 2.488, 2.5]}, "saddle": {"mean_distance_from_Br_to_its_4_nearest_Zn_Å": [2.442, 2.451, 2.462, 2.472, 2.481]}, "barrier_eV": [0.861, 0.844, 0.811, 0.785, 0.769]}, "uniaxial_stress_along_[1 0 0]_unless_another_is_named": {"strain_%": [-1.0, 0.0, 1.0], "stress_GPa": [-1.21, 0.0, 1.18], "volume_change_per_unit_strain": 0.26, "lowest_form": {"direction": ["[1 0 0]", null, "[1 1 0]"], "mean_distance_from_Br_to_its_4_nearest_Zn_Å": [2.475, 2.477, 2.481]}, "saddle": {"direction": ["[0 1 0]", null, "[1 0 0]"], "mean_distance_from_Br_to_its_4_nearest_Zn_Å": [2.464, 2.462, 2.467]}, "barrier_eV": [0.801, 0.811, 0.801]}}, "run_times": ["r²SCAN relaxation and search for lower states of the perfect supercell, in the DFT code (140 atoms): 112 s on 8 vCPUs (AMD EPYC).", "r²SCAN relaxation and search for lower states, in the DFT code (141 atoms): 169 s on 8 vCPUs (AMD EPYC 9755).", "r²SCAN relaxations and searches for lower states under strain of the perfect supercell, in the DFT code, 5 runs (140 atoms): 156 to 310 s each on 8 vCPUs (AMD EPYC).", "r²SCAN relaxations and searches for lower states under strain, in the DFT code (141 atoms): 1,768 s on 8 vCPUs (Intel Xeon).", "r²SCAN saddle search and search for lower states, in the DFT code (141 atoms): 1,158 s on 8 vCPUs (Intel Xeon).", "r²SCAN saddle searches and searches for lower states under strain, in the DFT code (141 atoms): 1,119 s on 8 vCPUs (AMD EPYC).", "HSE06 relaxation and search for lower states of the perfect supercell, in the DFT code (140 atoms): 24 s on one H200.", "HSE06 relaxation and search for lower states, in the DFT code (141 atoms): 26 s on one H100.", "HSE06 saddle search and search for lower states, in the DFT code (141 atoms): 26 s on one H100.", "PBEsol relaxation and search for lower states of the perfect supercell, in the DFT code (140 atoms): 54 s on 8 vCPUs (AMD EPYC).", "PBEsol relaxation and search for lower states, in the DFT code (141 atoms): 79 s on 8 vCPUs (AMD EPYC).", "PBEsol saddle search and search for lower states, in the DFT code (141 atoms): 132 s on 8 vCPUs (Intel Xeon)."]}